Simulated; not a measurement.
{"title": "Ligand's removal by a hydrogen atom, on α-cristobalite SiO₂(101) with 4.9 single silanols per nm²: first BCl₃ binds at O–H and loses Cl as HCl; and in this step an H atom takes the grafted group's Cl, as HCl", "sort": "ligand's removal by a hydrogen atom", "process": "Steps of this sort occur in a plasma's half-cycle of atomic layer deposition. These molecules and this surface are one of many combinations that were calculated for comparison, and need not be a working process.", "equation": "O–BCl₂* + H → O–BCl* + HCl", "notation": "A star marks what is bound to the surface. The atoms before a grafted atom count the surface's hydrogens that its ligands have taken, and it may be bonded to more.", "surface": "α-cristobalite SiO₂(101) with 4.9 single silanols per nm², carrying the product of O–H* + BCl₃ → O–BCl₂* + HCl. Its B atom is bonded to one O of the face's own", "molecules": ["BCl₃, boron trichloride", "H, hydrogen atom", "HCl, hydrogen chloride"], "series": [{"series": "on α-cristobalite SiO₂(101) with 4.9 single silanols per nm²: first MCl₃ binds at O–H and loses Cl as HCl; and in this step an H atom takes the grafted group's Cl, as HCl", "what_changes": "the central atom M", "here": "B"}, {"series": "on α-cristobalite SiO₂(101) with 4.9 single silanols per nm²: first BL₃ binds at O–H and loses L as HL; and in this step an H atom takes the grafted group's L, as HL", "what_changes": "the ligand L", "here": "Cl"}], "method": {"slab": "The slab was cut from the bulk crystal, with two sheets of tetrahedra. Its lowest layers are held at the bulk's places, and their cut bonds are capped with H. Its top was annealed with the learned potential PET-MAD-S 1.6, and r²SCAN+rVV10 then chose among several forms. The cell has r²SCAN+rVV10's own lattice constants. For this record DFT relaxed all but the 40 held atoms of the slab's 114 (BSi₃₂H₁₅O₆₄Cl₂), in a periodic cell of 12.86 by 12.86 Å at 99° (1.63 nm²) that is 25 Å high.", "dft": "Plane-wave PAW DFT in our DFT code, with a cutoff of 540 eV (around which the plane waves fade out), the Γ point alone, Gaussian smearing of 0.01 eV and a dipole correction. Each gas is one molecule in a box, at the same cutoff. Structures were converged on r²SCAN+rVV10's own forces, to 0.03 eV/Å unless a doubt says otherwise, by our optimiser, in which a learned potential only chooses the next point. Each energy is then a single point with a search for lower electronic states, magnetic ones included. The values in HSE06-D3(BJ), rev-vdW-DF2, RPBE and ωB97M-V are such single points on r²SCAN+rVV10's structures, and not those methods' own minima or saddles. RPBE has no dispersion term, so can put a state that dispersion binds, as it does a large adsorbed molecule, far too high.", "search": "The radical was set down by rule at the 2 most open sites, and the path was sought in DFT from there, with no wider search. Each saddle has a negative curvature in DFT, and was followed down on both sides. Another path, or another reaction altogether, may exist.", "clusters": "A value “on a cluster” is the slab's in ωB97M-V, plus the named method's less ωB97M-V's on H2BCl2O, which is cut from each structure around the reacting atoms, with H on its 1 cut bonds. A gas is its own cluster. Those runs are our DFT code's, all-electron and scalar-relativistic, with the functionals in x2c-TZVPPall with added diffuse functions, and with no counterpoise correction. CCSD(T) is on restricted Hartree–Fock orbitals, with a frozen core and frozen natural orbitals, in x2c-TZVPPall, and MP2 adds the step to x2c-QZVPPall with diffuse functions, without extrapolating. Whatever the cluster leaves out, such as most of a molecule's binding by dispersion, stays the hybrid's. As a test of the cut, the change from r²SCAN+rVV10 to ωB97M-V in the barrier differs by 0.09 eV between cluster and slab, or 12% of that value.", "zero_point_terms": "They are harmonic, from the vibrations of 5 atoms at and around the reacting bonds, with all the others held. Each is for r²SCAN+rVV10's own states, and needn't suit a method whose value is between others.", "warnings": "The optimiser's points go through the program's interface for dynamics, which can warn of a trajectory's energy whenever the search jumps to an unrelated structure. A real change of electronic state at a given structure shows against its single point, and is then listed as a doubt."}, "known_errors": ["This sort of step hasn't been checked against measurements. Where 17 of our saddles' energies from the gas were set against experiments, mostly for small molecules on silicon and metals, r²SCAN+rVV10 was off by 0.38 eV on average (70% of their mean size), and too low in 16. On the same structures the error was 0.30 eV (55%) in rev-vdW-DF2, 0.28 eV (51%) in RPBE.", "On our structures, mostly of non-metals, VASP's single points repeated 133 of r²SCAN+rVV10's barriers to 0.008 eV on average (1% of their mean size), and 159 reaction energies to 0.012 eV (1%). A finer k-mesh moved such values by under 0.01 eV on average (under 1%), and by 0.17 eV at most.", "Energies are electronic ones, extrapolated to no smearing, with no zero-point, thermal or entropy terms and no spin–orbit coupling. They hold for this slab and coverage, and the slab's size wasn't varied for this case."], "reacting_bonds": {"site_and_mechanism": "at the ligand's Cl", "bonds_to_form": ["H115–Cl114"], "bonds_free_to_break_or_stay": ["B112–Cl114"]}, "outcome": "One saddle was found on the path.", "values": [{"quantity": "barrier", "definition": "The energy of the saddle less that of the path's start.", "eV": {"r²SCAN+rVV10": 0.82, "CCSD(T) on a cluster": 1.11, "HSE06-D3(BJ)": 0.96, "rev-vdW-DF2": 0.7, "RPBE": 0.66, "ωB97M-V": 1.15}, "agreement": "The slab's 4 methods with dispersion span 0.45 eV, or 55% of r²SCAN+rVV10's value.", "zero_point_term_to_add_eV": {"r²SCAN+rVV10": 0.05}}, {"quantity": "saddle's energy from the gas", "definition": "The energy of the saddle less that of the reactants apart. It's negative where the saddle lies below the gas's level.", "eV": {"r²SCAN+rVV10": 0.73, "CCSD(T) on a cluster": 1.13, "HSE06-D3(BJ)": 0.91, "rev-vdW-DF2": 0.61, "RPBE": 0.73, "ωB97M-V": 1.16}, "agreement": "The slab's 4 methods with dispersion agree on the sign, and span 0.55 eV, or 75% of r²SCAN+rVV10's value. RPBE, without dispersion, has the same sign as r²SCAN+rVV10.", "zero_point_term_to_add_eV": {"r²SCAN+rVV10": 0.08}}, {"quantity": "reverse barrier", "definition": "The energy of the saddle less that of the path's end.", "eV": {"r²SCAN+rVV10": 0.54, "CCSD(T) on a cluster": 0.75, "HSE06-D3(BJ)": 0.63, "rev-vdW-DF2": 0.47, "RPBE": 0.51, "ωB97M-V": 0.69}, "agreement": "The slab's 4 methods with dispersion span 0.22 eV, or 41% of r²SCAN+rVV10's value.", "zero_point_term_to_add_eV": {"r²SCAN+rVV10": -0.08}}, {"quantity": "largest rise", "definition": "Each method's own largest rise from one state to a later one, between the reactants and the products, among the states that it calculated. In r²SCAN+rVV10 it's from the path's start to the saddle.", "eV": {"r²SCAN+rVV10": 0.82, "CCSD(T) on a cluster": 1.13, "HSE06-D3(BJ)": 0.96, "rev-vdW-DF2": 0.7, "RPBE": 0.73, "ωB97M-V": 1.16}, "agreement": "The slab's 4 methods with dispersion span 0.46 eV, or 56% of r²SCAN+rVV10's value.", "zero_point_term_to_add_eV": {"r²SCAN+rVV10": 0.05}}, {"quantity": "adsorption energy", "definition": "The energy of the path's start less that of the reactants apart. It's negative where the gas binds, before it reacts. That state is only where the aimed path led, and no other place was searched.", "eV": {"r²SCAN+rVV10": -0.09, "CCSD(T) on a cluster": 0.01, "HSE06-D3(BJ)": -0.05, "rev-vdW-DF2": -0.08, "RPBE": 0.07, "ωB97M-V": 0.02}, "agreement": "The slab's 4 methods with dispersion lie on both sides of zero, and span 0.11 eV. RPBE, without dispersion, has the opposite sign to r²SCAN+rVV10.", "zero_point_term_to_add_eV": {"r²SCAN+rVV10": 0.03}}, {"quantity": "reaction energy", "definition": "The energy of the products apart less that of the reactants apart. It's negative where the step releases energy. The surface after was relaxed from this path's end, and may not be in its lowest form.", "eV": {"r²SCAN+rVV10": 0.61, "CCSD(T) on a cluster": 0.7, "HSE06-D3(BJ)": 0.71, "rev-vdW-DF2": 0.53, "RPBE": 0.34, "ωB97M-V": 0.79}, "agreement": "The slab's 4 methods with dispersion agree on the sign, and span 0.26 eV, or 43% of r²SCAN+rVV10's value. RPBE, without dispersion, has the same sign as r²SCAN+rVV10.", "zero_point_term_to_add_eV": {"r²SCAN+rVV10": 0.1}}, {"quantity": "reaction energy before anything leaves", "definition": "The energy of the path's end less that of the reactants apart.", "eV": {"r²SCAN+rVV10": 0.19, "CCSD(T) on a cluster": 0.38, "HSE06-D3(BJ)": 0.28, "rev-vdW-DF2": 0.14, "RPBE": 0.22, "ωB97M-V": 0.47}, "agreement": "The slab's 4 methods with dispersion agree on the sign, and span 0.33 eV, or 174% of r²SCAN+rVV10's value. RPBE, without dispersion, has the same sign as r²SCAN+rVV10.", "zero_point_term_to_add_eV": {"r²SCAN+rVV10": 0.16}}, {"quantity": "desorption energy of what leaves", "definition": "The energy of the products apart less that of the path's end. It includes the surface's relaxation afterwards, and no barrier to it was searched for.", "eV": {"r²SCAN+rVV10": 0.42, "CCSD(T) on a cluster": 0.32, "HSE06-D3(BJ)": 0.43, "rev-vdW-DF2": 0.39, "RPBE": 0.13, "ωB97M-V": 0.32}, "agreement": "The slab's 4 methods with dispersion agree on the sign, and span 0.11 eV, or 26% of r²SCAN+rVV10's value. RPBE, without dispersion, has the same sign as r²SCAN+rVV10.", "zero_point_term_to_add_eV": {"r²SCAN+rVV10": -0.06}}], "rate_constants": {"about": "log₁₀ of rates in s⁻¹ over one saddle at one site, by harmonic transition-state theory. Each takes its method's energies, and r²SCAN+rVV10's quantum vibrations of the atoms that the zero-point terms cover, with those under 50 cm⁻¹ raised to that. The spread is that of the methods with dispersion. It isn't the whole error, since tunnelling, other paths, anharmonic motion and the other atoms' entropy are left out. None is given where a barrier is too low for the theory, or from a molecule that the method binds by under 3kT. They haven't been checked against measurements, and aren't rates of growth or etching.", "tables": [{"of": "From the gas over the saddle. It's for a free site and an ideal gas at 1 Torr, and holds while adsorbed molecules mostly desorb again. None is given where they would mostly fill the site.", "rates": [{"celsius": 100, "log10_per_second": {"r²SCAN+rVV10": -5.3, "CCSD(T) on a cluster": -10.6, "HSE06-D3(BJ)": -7.6, "rev-vdW-DF2": -3.7, "RPBE": -5.3, "ωB97M-V": -11.1}, "spread_in_decades": 7.4}, {"celsius": 200, "log10_per_second": {"r²SCAN+rVV10": -3.0, "CCSD(T) on a cluster": -7.2, "HSE06-D3(BJ)": -4.9, "rev-vdW-DF2": -1.8, "RPBE": -3.0, "ωB97M-V": -7.6}, "spread_in_decades": 5.8}, {"celsius": 300, "log10_per_second": {"r²SCAN+rVV10": -1.6, "CCSD(T) on a cluster": -5.0, "HSE06-D3(BJ)": -3.1, "rev-vdW-DF2": -0.5, "RPBE": -1.5, "ωB97M-V": -5.3}, "spread_in_decades": 4.8}, {"celsius": 400, "log10_per_second": {"r²SCAN+rVV10": -0.5, "CCSD(T) on a cluster": -3.4, "HSE06-D3(BJ)": -1.8, "rev-vdW-DF2": 0.4, "RPBE": -0.5, "ωB97M-V": -3.7}, "spread_in_decades": 4.1}]}, {"of": "Backwards from the path's end over the saddle. The molecule can desorb instead, so this doesn't rank gases by how readily they react.", "rates": [{"celsius": 100, "log10_per_second": {"r²SCAN+rVV10": 6.5, "CCSD(T) on a cluster": 3.7, "HSE06-D3(BJ)": 5.3, "rev-vdW-DF2": 7.4, "RPBE": null, "ωB97M-V": 4.5}, "spread_in_decades": 3.7}, {"celsius": 200, "log10_per_second": {"r²SCAN+rVV10": 7.9, "CCSD(T) on a cluster": 5.7, "HSE06-D3(BJ)": 6.9, "rev-vdW-DF2": 8.6, "RPBE": null, "ωB97M-V": 6.3}, "spread_in_decades": 2.9}, {"celsius": 300, "log10_per_second": {"r²SCAN+rVV10": 8.8, "CCSD(T) on a cluster": 7.0, "HSE06-D3(BJ)": 8.0, "rev-vdW-DF2": 9.4, "RPBE": null, "ωB97M-V": 7.5}, "spread_in_decades": 2.4}, {"celsius": 400, "log10_per_second": {"r²SCAN+rVV10": 9.4, "CCSD(T) on a cluster": 7.9, "HSE06-D3(BJ)": 8.8, "rev-vdW-DF2": 10.0, "RPBE": null, "ωB97M-V": 8.3}, "spread_in_decades": 2.1}]}]}, "notes": ["Where two minima follow each other on the path, the saddle between them wasn't located. They can differ in conformation or in bonding.", "A separate search over sites and conformers found no product of this equation alone that lies more than 0.05 eV below this path's."], "states": {"about": "All of these are r²SCAN+rVV10's, unless a key names another method. An atom's number is its place in the cell, and a bonded neighbour is any atom within about 1.3 times the sum of the covalent radii, which at a saddle can be a mere contact. Energies count from the surface before the step, with any arriving gas far away. An imaginary wavenumber is from DFT's curvature along a direction that the optimiser's model gave, so its size is a lower limit. Stiff vibrations are the harmonic ones above 1300 cm⁻¹, of the atoms around the reacting bonds alone. Atoms' moments are Hirshfeld's. A slab's gap and edges are those of the whole thin slab at its k-points, surface states and underside included, so they aren't the material's own. Where a molecule has no bound empty level, its LUMO is a state of its box. The dipole is the whole cell's, and is positive where its positive end is on top.", "in_order": [{"state": "the surface before the step", "is": "a minimum", "lengths_Å": {"B112–Cl114": 1.75}, "stiff_vibrations_per_cm": [1386], "bonded_neighbours_Å": {"B112": "O98 1.33, Cl114 1.75, Cl113 1.77", "Cl114": "B112 1.75"}, "bader_charges_e": {"B112": 2.25, "Cl114": -0.72}, "gap_eV": {"r²SCAN+rVV10": 6.59, "HSE06-D3(BJ)": 7.49}, "band_edges_from_the_vacuum_eV": {"r²SCAN+rVV10": {"highest_filled": -8.23, "lowest_empty": -1.64}, "HSE06-D3(BJ)": {"highest_filled": -8.93, "lowest_empty": -1.44}}, "dipole_e_Å": -0.19}, {"state": "the arriving gas", "is": "an atom of H", "bonded_neighbours_Å": {"H115": "none"}, "bader_charges_e": {"H115": 0.0}, "moments_muB": {"molecule": 1.0, "H115": 1.0}}, {"state": "the path's start", "is": "a minimum", "energy_eV": -0.09, "lengths_Å": {"H115–Cl114": 4.07, "B112–Cl114": 1.75}, "stiff_vibrations_per_cm": [1385], "bonded_neighbours_Å": {"B112": "O98 1.33, Cl114 1.75, Cl113 1.77", "Cl114": "B112 1.75", "H115": "none"}, "bader_charges_e": {"B112": 2.25, "Cl114": -0.72, "H115": 0.01}, "moments_muB": {"cell": 1.0, "H115": 0.89}, "gap_eV": {"r²SCAN+rVV10": 5.06, "HSE06-D3(BJ)": 6.85}, "dipole_e_Å": -0.19}, {"state": "intermediate 1", "is": "a minimum", "energy_eV": -0.06, "lengths_Å": {"H115–Cl114": 3.13, "B112–Cl114": 1.75}}, {"state": "the saddle", "is": "a saddle", "energy_eV": 0.73, "lengths_Å": {"H115–Cl114": 1.42, "B112–Cl114": 2.09}, "angles_deg": {"B112–Cl114–H115": 149}, "imaginary_wavenumber_per_cm": 316, "stiff_vibrations_per_cm": [1370, 1544], "bonded_neighbours_Å": {"B112": "O98 1.33, Cl113 1.76, Cl114 2.09", "Cl114": "H115 1.42, B112 2.09", "H115": "Cl114 1.42"}, "bader_charges_e": {"B112": 1.76, "Cl114": -0.35, "H115": 0.16}, "moments_muB": {"cell": 1.0, "B112": 0.38, "H115": 0.25, "Cl114": 0.19}, "gap_eV": {"r²SCAN+rVV10": 2.42, "HSE06-D3(BJ)": 2.77}, "dipole_e_Å": -0.17}, {"state": "the path's end", "is": "a minimum", "energy_eV": 0.19, "lengths_Å": {"H115–Cl114": 1.34, "B112–Cl114": 6.64}, "stiff_vibrations_per_cm": [1385, 2166], "bonded_neighbours_Å": {"B112": "O98 1.33, Cl113 1.77", "Cl114": "H115 1.34", "H115": "Cl114 1.34"}, "bader_charges_e": {"B112": 1.56, "Cl114": -0.46, "H115": 0.44}, "moments_muB": {"cell": 1.0, "B112": 0.72, "Cl113": 0.13}, "gap_eV": {"r²SCAN+rVV10": 3.16, "HSE06-D3(BJ)": 3.7}, "dipole_e_Å": -0.28}, {"state": "the surface after the step", "is": "a minimum", "stiff_vibrations_per_cm": [1388], "bonded_neighbours_Å": {"B112": "O98 1.33, Cl113 1.77"}, "bader_charges_e": {"B112": 1.56}, "moments_muB": {"cell": 1.0, "B112": 0.72, "Cl113": 0.13}, "gap_eV": {"r²SCAN+rVV10": 3.16, "HSE06-D3(BJ)": 3.7}, "band_edges_from_the_vacuum_eV": {"r²SCAN+rVV10": {"highest_filled": -5.57, "lowest_empty": -2.41}, "HSE06-D3(BJ)": {"highest_filled": -6.07, "lowest_empty": -2.37}}, "dipole_e_Å": -0.21}, {"state": "the leaving gas", "is": "a molecule of HCl", "lengths_Å": {"H115–Cl114": 1.28}, "stiff_vibrations_per_cm": [2969], "bonded_neighbours_Å": {"Cl114": "H115 1.28", "H115": "Cl114 1.28"}, "bader_charges_e": {"Cl114": -0.29, "H115": 0.29}, "homo_lumo_gap_eV": {"r²SCAN+rVV10": 7.77, "HSE06-D3(BJ)": 8.29}}]}, "structures": {"about": "Positions in Å of the reacting groups and the atoms that hold them, with the vacuum along +z. The slab is periodic in its plane, so two bonded atoms may be printed a cell apart. The minima and saddles are r²SCAN+rVV10's.", "the path's start": "O98 1.35 11.30 13.81; B112 1.89 11.07 15.01; Cl113 2.04 12.43 16.14; Cl114 2.36 9.47 15.56; H115 2.82 5.55 14.60", "the saddle": "O98 1.32 11.30 13.79; B112 1.92 11.07 14.96; Cl113 1.98 12.31 16.21; Cl114 1.86 9.09 15.64; H115 1.10 7.99 16.11", "the path's end": "O98 1.37 11.30 13.80; B112 2.01 11.12 14.95; Cl113 2.10 12.41 16.15; Cl114 -2.49 6.36 15.99; H115 -1.53 5.81 15.23"}, "run_times": ["search for the lowest product with the learned potential PET-MAD and D3(BJ), 2 runs (115 to 116 atoms): 442 to 556 s each on 16 vCPUs (AMD EPYC).", "first guesses at the step's saddles with the learned potential PET-MAD and D3(BJ) (116 atoms): 311 s on 16 vCPUs (AMD EPYC).", "relaxations with a learned potential, and not DFT (114 atoms): 35 s on one shared H100.", "checks of the proposed structures with the learned potential PET-MAD and D3(BJ) (116 atoms): 36 s on 8 vCPUs (Intel Xeon).", "r²SCAN+rVV10 relaxation in our DFT code, with the learned potential PET-MAD choosing the steps, 11 runs (112 to 114 atoms): 25 to 768 s each on 16 vCPUs (AMD EPYC, Intel Xeon).", "r²SCAN+rVV10 single point in our DFT code, with a search for lower electronic states, 15 runs (112 to 115 atoms): 36 to 331 s each on 16 vCPUs (AMD EPYC, Intel Xeon).", "r²SCAN+rVV10 relaxation of a molecule in our DFT code, with the learned potential PET-MAD choosing the steps, 3 runs (1 to 4 atoms): 16 to 27 s each on 8 vCPUs (AMD EPYC).", "r²SCAN+rVV10 single point of a molecule in our DFT code, with a search for lower electronic states, 3 runs (1 to 4 atoms): 15 to 27 s each on 8 vCPUs (AMD EPYC).", "r²SCAN+rVV10 search for saddles and their ends in our DFT code, with the learned potential PET-MAD choosing the steps (115 atoms): 8,197 s on 16 vCPUs (AMD EPYC 9755).", "rev-vdW-DF2 single point of a molecule in our DFT code, with a search for lower electronic states, 2 runs (1 to 2 atoms): 17 to 34 s each on 8 vCPUs (AMD EPYC, Intel Xeon).", "RPBE single point of a molecule in our DFT code, with a search for lower electronic states, 2 runs (1 to 2 atoms): 10 to 18 s each on 8 vCPUs (AMD EPYC).", "HSE06-D3(BJ) single point of a molecule in our DFT code, with a search for lower electronic states, 2 runs (1 to 2 atoms): 9 to 27 s each on 8 vCPUs (AMD EPYC).", "ωB97M-V single point of a molecule in our DFT code, with a search for lower electronic states, 2 runs (1 to 2 atoms): 31 s each on 8 vCPUs (AMD EPYC).", "rev-vdW-DF2 single point in our DFT code, with a search for lower electronic states (114 atoms): 38 s on 16 vCPUs (AMD EPYC).", "RPBE single point in our DFT code, with a search for lower electronic states (114 atoms): 21 s on 16 vCPUs (AMD EPYC).", "HSE06-D3(BJ) single point in our DFT code, with a search for lower electronic states (114 atoms): 20 s on one H200.", "ωB97M-V single point in our DFT code, with a search for lower electronic states (114 atoms): 24 s on one H200.", "rev-vdW-DF2 single points on 4 structures in our DFT code, with a search for lower electronic states (115 atoms): 388 s on 16 vCPUs (Intel Xeon).", "RPBE single points on 4 structures in our DFT code, with a search for lower electronic states (115 atoms): 405 s on 16 vCPUs (Intel Xeon).", "HSE06-D3(BJ) single points on 4 structures in our DFT code, with a search for lower electronic states (115 atoms): 990 s on 16 vCPUs (Intel Xeon).", "ωB97M-V single points on 4 structures in our DFT code, with a search for lower electronic states (115 atoms): 5,526 s on 16 vCPUs (Intel Xeon).", "r²SCAN+rVV10 force constants by finite differences in our DFT code, 5 runs (113 to 115 atoms): 297 to 899 s each on 16 vCPUs (AMD EPYC, Intel Xeon).", "r²SCAN+rVV10 force constants by finite differences in our DFT code, 2 runs (1 to 2 atoms): 34 to 38 s each on 8 vCPUs (AMD EPYC).", "single points of a molecule or a capped cluster in HSE06-D3(BJ), ωB97M-V, r²SCAN+rVV10, in a triple-zeta basis, in our DFT code, 7 runs (1 to 6 atoms): 3 to 31 s each on 8 vCPUs (AMD EPYC, Intel Xeon).", "CCSD(T) of a molecule or a capped cluster in a triple-zeta basis, with MP2 in a quadruple-zeta one, in our DFT code, 7 runs (1 to 6 atoms): 2 to 176 s each on 8 vCPUs (AMD EPYC, Intel Xeon)."]}